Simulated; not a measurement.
{"formula": "In7S10", "space_group": "R32", "property": "surface energy and band edges", "of": {"face": "(1 1 -2 0)", "terminations": ["2 S, with 2 In at 0.41 Å beneath it as cut", "S, with 2 S at 0.74 Å beneath it as cut"]}, "method": {"name": "r²SCAN+rVV10 on a slab, with HSE06 for the band edges that are marked so", "program": "dft", "known_error": "In our tests on ten faces, ionisation energies were on average 0.4 eV off in HSE06 and 0.8 in r²SCAN, and up to 1.1 and 1.7 too low (MgO), and seven faces' affinities 0.3 and 0.4 eV off on average, and up to 0.9 and 1.2; the surface energy is untested."}, "notes": ["The cut breaks 3.0 In–S (2.50 to 2.51 Å) bonds per nm², for the two new faces together.", "The slab's two sides differ, so its energy and stress are their means, and any pair of numbers is in the order of the terminations.", "The slab is bare and stoichiometric. A learned potential (PET-OMat) chose its cut and starting positions, from which r²SCAN+rVV10 relaxed it, with its middle held. A reconstruction may have been missed.", "The remaining notes are on the crystal's structure and ground state.", "The gap in r²SCAN+rVV10 is typically 20 to 30% too narrow, by our tests."], "caution": "Some of these results are doubtful; see the notes after them.", "structure": {"cell": {"a": 13.329, "c": 17.435}, "sites": [["In", "6c", 0, 0, 0.0782], ["In", "18f", -0.0034, 0.5718, 0.7475], ["In", "18f", 0.0937, 0.8954, 0.27], ["S", "6c", 0, 0, 0.3274], ["S", "9d", 0.3963, 0, 0], ["S", "9e", 0.8336, 0, 0.5], ["S", "18f", 0.0342, 0.5759, 0.3948], ["S", "18f", 0.0482, 0.1934, 0.1324]], "relaxed_in": "r²SCAN+rVV10", "starting_structure": "a guess, made by putting other elements into another crystal's structure, and relaxing or resizing it with learned potentials", "slab": {"atoms": 102, "thickness_A": 20.0, "surface_cell": {"a": 9.64, "b": 13.94, "gamma": 86.4}}}, "values": {"mean_surface_energy_J_per_m2": 0.35, "ionisation_energy_eV": [6.87, 6.4], "electron_affinity_eV": [4.82, 4.35], "ionisation_energy_hse06_eV": [7.29, 6.79], "electron_affinity_hse06_eV": [4.63, 4.13], "mean_tensile_surface_stress_averaged_over_directions_N_per_m": 0.2, "outer_atoms_move_out_from_slab_middle_A": [{"S": 0.18}, {"S": 0.0}]}, "ground_state": {"method": "r²SCAN+rVV10", "program": "dft", "energy_above_hull_meV_per_atom": 64, "magnetic_order": "none"}, "notes_on_the_results": {"notes": ["Relaxing forms new In–S bonds of 2.70 Å in place of severed ones.", "It moves S atoms by up to 1.6 Å, so the values are of a face that has rearranged, and may no longer end as it was cut.", "The surface stress isn't converged with thickness: a thinner slab gives -0.1 N/m.", "Another cut of this face, which the learned potential puts about as low or lower, wasn't calculated to the end or failed a check."]}, "run_times": {"this_property": ["The learned potential PET-OMat, first guess at the structure, which DFT may not use (34 atoms): 9 s on 4 vCPUs (Intel Xeon).", "The learned potential PET-OMat, screening and relaxations of candidate slabs, 4 runs: from 2.8 min (at most 128 atoms, 1 face) to 7.4 min (at most 200 atoms, 4 faces) on 16 vCPUs (AMD EPYC), summing to 19 min.", "r²SCAN+rVV10 single point, 16 runs: from 17 s (34 atoms, 24 k-points) to 8.1 min (102 atoms, 30 k-points, cell with vacuum) on 16 vCPUs, summing to 34 min.", "r²SCAN+rVV10 relaxation in a fixed cell, 5 runs (cell with vacuum): from 59 s (68 atoms, 4 k-points, 6 steps) to 3.1 min (170 atoms, 2 k-points, 7 steps) on 16 vCPUs (AMD EPYC), summing to 11 min.", "r²SCAN+rVV10 single point with band energies, 3 runs: from 12 s (34 atoms, 3×3×3 k-mesh, bands at 1 k-point) to 8.7 min (170 atoms, 4 k-points, bands at 12 k-points, cell with vacuum) on 16 vCPUs (AMD EPYC), summing to 12 min.", "HSE06 single point with band energies (34 atoms, 3×3×3 k-mesh, bands at 1 k-point): 57 s on 32 vCPUs (AMD EPYC).", "HSE06 single point (68 atoms, 2 k-points, cell with vacuum): 1.7 min on 16 vCPUs (AMD EPYC).", "Together these used 21 vCPU-hours.", "These runs were for 5 cuts of its faces together."]}}